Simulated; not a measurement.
{"formula": "Ba6TeS5", "space_group": "C2/m", "property": "large polarons", "method": {"name": "r²SCAN+rVV10, by Fröhlich's model and Feynman's solution of it, from the band masses, the Born charges and the vibrations at Γ, with the response to a field in r²SCAN", "program": "dft", "known_error": "In our tests on six simple semiconductors and halides, the electrons' coupling lay within 20% of the value that follows from measurements in five (listed by Devreese, arXiv:cond-mat/0004497) and was half of it in CuCl (whose measured phonon we took from memory), and holes, edges of d or f bands and compounds of Pb, Bi or Po weren't tested."}, "notes": ["Spin–orbit coupling is left out. Where an edge is made of the levels of Te, other than s levels, it can change that carrier's mass severalfold, and the other values change with the mass.", "Masses are in electron masses, at the polar phonons' energy from each band edge, and α is the Fröhlich coupling. The model leaves out short-range forces, which can trap a carrier whatever its α.", "Here k is in the reciprocal vectors of the cell that is given.", "The remaining notes are on the crystal's structure and ground state.", "The gap in r²SCAN+rVV10 is typically 20 to 30% too narrow, by our tests.", "With spin–orbit coupling a gap in r²SCAN+rVV10 is usually too narrow, so it needn't be nearer the real one than the gap without."], "structure": {"cell": {"a": 7.965, "b": 13.789, "c": 7.955, "beta": 109.55}, "sites": [["Ba", "4i", 0.2614, 0, 0.7402], ["Ba", "8j", 0.2397, 0.3255, 0.7443], ["Te", "2a", 0, 0, 0], ["S", "2d", 0, 0.5, 0.5], ["S", "4g", 0, 0.333, 0], ["S", "4h", 0, 0.1642, 0.5]], "relaxed_in": "r²SCAN+rVV10", "starting_structure": "a calculated one from the Alexandria database"}, "values": {"electron_frohlich_coupling": null, "electron_polaron_binding_meV": null, "electron_polaron_mass_m_e": null, "hole_frohlich_coupling": 2.96, "hole_polaron_binding_meV": 87, "hole_polaron_mass_m_e": 1.5, "mean_longitudinal_polar_phonon_meV": 28}, "ground_state": {"method": "r²SCAN+rVV10", "program": "dft", "energy_above_hull_meV_per_atom": 27, "magnetic_order": "none"}, "notes_on_the_results": {"notes": ["ε∞ is 4.62 and ε₀ is 13.3, and 1/ε∞ − 1/ε₀, as a mean over directions, is 0.142. The longitudinal polar modes that screen most lie between 23 and 31 meV.", "Electrons, at the zone-boundary point k = (0.5, 0.5, −0.5): the conductivity mass is 0.44, and α uses ⟨√m⟩² = 0.48. Summed over the polar modes, α is 2.17, and with a mean phonon of 28 meV the length √(ħ/2mω) is 16.8 Å. The polaron is bound by 62.7 meV, and its mass is 0.70. With the band's anisotropy, the coupling is taken to add to the polaron's mass as α = 2.43 would in a round band. By direction and band, the masses run from about 0.32 to 1.3 or more, so one mass stands for them only roughly. None of these numbers for the electrons counts as a value, since in r²SCAN+rVV10 another valley at a point near the zone-boundary point k = (0, 1, 0), or a flat stretch of the band, lies within 0.05 eV of their edge, and the model leaves that out.", "Holes, at Γ: the conductivity mass is 0.78, and α uses ⟨√m⟩² = 0.89. Summed over the polar modes, α is 2.96, and with a mean phonon of 28 meV the length √(ħ/2mω) is 12.4 Å. The polaron is bound by 86.6 meV, and its mass is 1.5. By direction and band, the masses run from about 0.46 to 1.5 or more, so one mass stands for them only roughly. Another valley at a point near k = (0.68, 0, −0.31), 0.09 eV further from the gap, is left out."]}, "run_times": {"this_property": ["r²SCAN+rVV10 finite-difference Γ-point phonons with their ground state (12 atoms, 36 k-points): 90 s on 16 vCPUs (Intel Xeon).", "r²SCAN DFPT permittivity and Born charges with their ground state (12 atoms, 36 k-points, further k-points of its own for the field's response): 29 s on 16 vCPUs (AMD EPYC).", "r²SCAN+rVV10 single point with band energies, 2 runs (12 atoms, 3×3×3 k-mesh): 14 s (bands at 105 k-points) and 23 s (bands at 189 k-points) on 16 vCPUs (Intel Xeon).", "r²SCAN+rVV10 single point with band energies, 5 runs (12 atoms, 3×3×3 k-mesh): from 13 s (bands at 5 k-points) to 22 s (bands at 11 k-points) on 4 vCPUs (Intel Xeon), summing to 97 s.", "Together these used 48 vCPU-minutes."]}}